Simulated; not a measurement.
{"formula": "Y2NiCuC", "space_group": "P4/mmm", "property": "orbital make-up of the electronic states", "method": {"name": "r²SCAN, with Löwdin's projections of the states", "program": "our DFT code", "known_error": "In our tests on 61 crystals, our DFT code and VASP agreed within 0.05 eV on a centre and 1 point on a share nine times in ten, but another choice of orbitals often changes a share by 10 to 60% of itself, and typically moves a centre by 0.1 eV, or by 0.3 for an early metal's d and 0.7 for a metal's p."}, "notes": ["Our DFT code projects the states on free atoms' orbitals, made orthogonal by Löwdin's method, and our own script averages over energy, so counts and shares are approximate.", "A shell's centre is the mean energy of the middle 80% of its filled states, over all its element's atoms, and its marks are the means around their 10% and 90% points. Its count includes its share of the bonds, so a formally empty shell has one too.", "Energies are from the Fermi level, and states are counted down to −12 eV, or −17 for Y 4d and C 2p. A shell may have gaps between its marks, so its centre is a mean and needn't be a level. Weight in a distant band can pull a mark far out, and the centre too.", "Densities of states are of both spins, and are converged to about 5%, except beside narrow peaks and in dips. Those at the Fermi level are averaged over about 0.1 eV, so beside a steep edge they take in its tail.", "The rest of the states lies in shells that aren't named, such as most elements' outer s, or in no orbital, as between the atoms. Most metals' empty p shells aren't projected on, so their neighbours' counts and shares take in part of that weight.", "The d shell of Y is wide enough to take in part of the neighbours' states, so its weight in the filled states and at the Fermi level can be too high."], "structure": {"cell": {"a": 4.943, "c": 3.612}, "sites": [["Y", "2e", 0, 0.5, 0.5], ["Ni", "1a", 0, 0, 0], ["Cu", "1c", 0.5, 0.5, 0], ["C", "1b", 0, 0, 0.5]], "relaxed_in": "r²SCAN", "starting_structure": "a calculated one from the Alexandria database"}, "values": {"filled_shells": {"Y 4d": {"electrons_per_atom": 2.1, "centre_eV": -2.47, "lower_mark_eV": -6.3, "upper_mark_eV": -0.4}, "Ni 3d": {"electrons_per_atom": 8.6, "centre_eV": -2.69, "lower_mark_eV": -4.6, "upper_mark_eV": -1.4}, "Cu 3d": {"electrons_per_atom": 9.7, "centre_eV": -3.09, "lower_mark_eV": -3.4, "upper_mark_eV": -2.6}, "C 2p": {"electrons_per_atom": 3.5, "centre_eV": -3.62, "lower_mark_eV": -5.6, "upper_mark_eV": -1.3}}, "states_at_the_fermi_level_per_eV_per_atom": 0.59, "mean_states_per_eV_per_atom_in_ranges_from_the_fermi_level": {"−1.5 to 0 eV": 0.45, "−0.3 to 0 eV": 0.5, "0 to 0.3 eV": 0.67, "0 to 1.5 eV": 0.66}, "shares_at_the_fermi_level_percent": {"Y 4d": 45, "Ni 3d": 23, "C 2p": 11, "Cu 3d": 2, "the rest": 18}, "states_at_the_fermi_level_per_eV_per_atom_of_its_element": {"Y 4d": 0.67, "Ni 3d": 0.68, "Cu 3d": 0.061, "C 2p": 0.33}}, "ground_state": {"method": "r²SCAN", "program": "our DFT code", "energy_above_hull_meV_per_atom": 57, "magnetic_order": "none"}, "notes_on_the_results": {"notes": ["Within 1.5 eV of the Fermi level the density of states, per eV and atom and averaged over about 0.1 eV, is highest (1.03) at +0.50 eV. It stays above half of that from −0.13 to +1.03 eV. Within 1.5 eV of the Fermi level it is lowest (0.32) at −0.40 eV."]}, "run_times": {"this_property": ["Our DFT code, r²SCAN single point with density of states (5 atoms, 490 k-points, 3,042-point k-mesh for the density of states): 22 s on 4 vCPUs (AMD EPYC)."]}}